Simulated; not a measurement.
{"formula": "TaFe4Pt", "space_group": "F-43m", "property": "orbital make-up of the electronic states", "method": {"name": "r²SCAN, with Löwdin's projections of the states", "program": "our DFT code", "known_error": "In our tests on 61 crystals, our DFT code and VASP agreed within 0.05 eV on a centre and 1 point on a share nine times in ten, but another choice of orbitals often changes a share by 10 to 60% of itself, and typically moves a centre by 0.1 eV, or by 0.3 for an early metal's d and 0.7 for a metal's p."}, "notes": ["Our DFT code projects the states on free atoms' orbitals, made orthogonal by Löwdin's method, and our own script averages over energy, so counts and shares are approximate.", "A shell's centre is the mean energy of the middle 80% of its filled states, over all its element's atoms, and its marks are the means around their 10% and 90% points. Its count includes its share of the bonds, so a formally empty shell has one too.", "Energies are from the Fermi level, and states are counted down to −12 eV, or −17 for Ta 5d. A shell may have gaps between its marks, so its centre is a mean and needn't be a level. Weight in a distant band can pull a mark far out, and the centre too.", "Densities of states are of both spins, and are converged to about 5%, except beside narrow peaks and in dips. Those at the Fermi level are averaged over about 0.1 eV, so beside a steep edge they take in its tail.", "The rest of the states lies in shells that aren't named, such as most elements' outer s, or in no orbital, as between the atoms. Most metals' empty p shells aren't projected on, so their neighbours' counts and shares take in part of that weight.", "These states are calculated without spin–orbit coupling, which would split Pt 5d and Ta 5d.", "The remaining notes are on the crystal's structure and ground state.", "r²SCAN puts the magnetic metals Cr, Fe and Co too low in energy beside many of their compounds, so one that has been made can seem unstable, most of all where that element is among its competing phases.", "r²SCAN can give a metal moments that are too large, or that the real one lacks, and can choose the wrong order."], "structure": {"cell": {"a": 6.785}, "sites": [["Ta", "4a", 0, 0, 0], ["Fe", "16e", 0.6259, 0.6259, 0.6259], ["Pt", "4c", 0.25, 0.25, 0.25]], "relaxed_in": "r²SCAN", "starting_structure": "a calculated one from the Alexandria database"}, "values": {"filled_shells": {"Ta 5d": {"electrons_per_atom": 4.1, "centre_eV": -2.85, "lower_mark_eV": -5.6, "upper_mark_eV": -0.6}, "Fe 3d": {"electrons_per_atom": 6.8, "centre_eV": -2.62, "lower_mark_eV": -4.9, "upper_mark_eV": -0.8}, "Pt 5d": {"electrons_per_atom": 8.9, "centre_eV": -3.91, "lower_mark_eV": -5.5, "upper_mark_eV": -1.4}}, "states_at_the_fermi_level_per_eV_per_atom": 0.33, "mean_states_per_eV_per_atom_in_ranges_from_the_fermi_level": {"−1.5 to 0 eV": 0.99, "−0.3 to 0 eV": 0.72, "0 to 0.3 eV": 0.52, "0 to 1.5 eV": 0.66}, "shares_at_the_fermi_level_percent": {"Fe 3d": 52, "Ta 5d": 22, "Pt 5d": 6, "the rest": 19}, "states_at_the_fermi_level_per_eV_per_atom_of_its_element": {"Ta 5d": 0.44, "Fe 3d": 0.26, "Pt 5d": 0.13}}, "ground_state": {"method": "r²SCAN", "program": "our DFT code", "energy_above_hull_meV_per_atom": 28, "magnetic_order": "ferrimagnetic"}, "notes_on_the_results": {"notes": ["Within 1.5 eV of the Fermi level the density of states, per eV and atom and averaged over about 0.1 eV, is highest (1.76) at −1.45 eV. It stays above half of that from −2.93 to −1.12 eV, which reaches beyond those 1.5 eV. Within 1.5 eV of the Fermi level it is lowest (0.32) at +0.05 eV."]}, "run_times": {"this_property": ["Our DFT code, r²SCAN single point with density of states (6 atoms, 9×9×9 k-mesh, 17×17×17 k-mesh for the density of states, spin-polarised): 70 s on 4 vCPUs (AMD EPYC)."]}}